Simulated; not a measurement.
{"formula": "K2NaZnF6", "space_group": "Fm-3m", "property": "magnetic ground state among collinear orders", "method": {"name": "r²SCAN", "program": "dft", "known_error": "On oxides and halides that come out as metals without a U in our tests, it told rightly whether a magnet has a net moment or is an antiferromagnet in 25 of 44, and gave moments to 32 of 38 that have no magnetic order. Its competing phases and elements may have used any of our builds. Put on one zero, their energies agreed within 0.13 meV per atom in nine of ten, but about one magnetic run in fifty ended in another state."}, "notes": ["The moments are spins alone, and a site's is that within a sphere whose radius is about 0.4 of its atom's shortest bond.", "Without a U, r²SCAN can turn an insulating oxide or halide with moments into a metal.", "r²SCAN can give a metal moments that are too large, or that the real one lacks, and can choose the wrong order."], "caution": "Some of these results are doubtful; see the notes after them.", "values": {"magnetic_order": "ferromagnetic", "kind_of_order_is_decided_in_this_method": true, "net_moment_μB_per_formula_unit": 1.0, "magnetisation_T": 0.083, "site_moments_μB": {"Zn": 0.28, "F": 0.12}, "spin_polarisation_at_fermi_level_percent": -100, "whole_band_gap_of_the_insulating_spin_eV": 7.51, "list_of_orders": [{"order": "parallel spins", "energy_meV_per_magnetic_atom": 0}, {"order": "spins opposed in 1/4 of the Zn–Zn pairs at 5.83 Å", "energy_meV_per_magnetic_atom": 9.7}, {"order": "spins opposed in half of the Zn–Zn pairs at 5.83 Å", "energy_meV_per_magnetic_atom": 17.3}, {"order": "spins opposed in 2/3 of the Zn–Zn pairs at 5.83 Å", "energy_meV_per_magnetic_atom": 34}]}, "structure": {"cell": {"a": 8.25}, "sites": [["K", "8c", 0.25, 0.25, 0.25], ["Na", "4a", 0, 0, 0], ["Zn", "4b", 0.5, 0.5, 0.5], ["F", "24e", 0.2663, 0, 0]], "relaxed_in": "r²SCAN", "starting_structure": "a calculated one from the Open Quantum Materials Database"}, "ground_state": {"method": "r²SCAN", "program": "dft", "energy_above_hull_meV_per_atom": 0}, "notes_on_the_results": {"notes": ["By their coarse meshes of k-points, the list's energies can be several meV off.", "The polarisation is averaged over about 0.1 eV, and is negative since it favours the minority spin.", "The crystal's relaxation began in space group I4/m with 10 atoms in the primitive cell, and ended within 0.03 Å of the higher symmetry of space group Fm-3m.", "This is the lowest state found from seven collinear starts. The list's distances and energies, per Zn, are from rougher runs with fewer k-points, on the structure relaxed from parallel spins. With the two compared states relaxed and with the full k-points, the best other state of short period (spins opposed in half of the pairs at 5.83 Å) lies 15.0 meV per Zn higher. An order that turns over less often, as with two layers up and two down, or unevenly, as with one spin in four, lies closer to parallel spins, at +8.4 meV per Zn with the full k-points, but isn't counted as the best other state. The list leaves out the state without moments, which lies at +168.", "The Zn ions lie on a symmetry axis and, by a rough count from the net moment, may have their d level partly filled. Uniform strains that split it led to no clearly lower state, but no run started from a Jahn–Teller distortion that alternates from ion to ion. So r²SCAN could have missed a gap that needs such a distortion, or an order of the orbitals or charges.", "It is a half-metal, with its gap in the majority spin."]}}